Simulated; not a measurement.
{"formula": "C16H20Gd2O20S2", "space_group": "P-1", "property": "electric field gradients and quadrupole couplings", "method": {"name": "r²SCAN+rVV10", "program": "dft", "known_error": "In our tests on 74 crystals, none a known magnet or with a U, 83 quadrupole couplings lay typically 10% from the measured ones, but small ones can be far off, and in four salts with nearly degenerate d orbitals Fe's Mössbauer splittings were mostly 1.6 to 3 times too large."}, "notes": ["The gradients are for atoms at rest. Vzz is the tensor's principal value of largest size. A coupling is the size of eQVzz/h, for the isotope's tabulated quadrupole moment Q (Stone, IAEA, INDC(NDS)-0833, 2021). A site's number counts its element's sites in the structure's order.", "Spin–orbit coupling is left out, which can move the gradients at and beside Gd. In our tests it moved some heavy elements' by next to nothing, and Bi's in Bi₂Se₃ by over half.", "The gradient at Gd is less sure than the known error says: in our tests on three metals, Gd's was 0.4 to 1.6 times the measured one.", "The gradients are those of the magnetic state, whose order, uneven filling of the orbitals or slight distortion can give a site a gradient or an asymmetry that the structure's symmetry forbids. Where it makes a site's atoms differ, the largest is given. An NQR line leaves out the hyperfine field of that order, which would split it.", "Our tests had no ²H. Where water or a CH₃, NH₃ or NH₄ group turns, a measured coupling is an average, and can be far smaller.", "The remaining notes are on the crystal's structure and ground state.", "The gap in r²SCAN+rVV10 is typically 20 to 30% too narrow, by our tests.", "r²SCAN+rVV10 can choose the wrong magnetic order, or give one to a crystal that really has none."], "caution": "Some of these results are doubtful; see the notes after them.", "structure": {"cell": {"a": 7.654, "b": 8.547, "c": 10.277, "alpha": 71.01, "beta": 87.17, "gamma": 68.71}, "sites": [["Gd", "2i", 0.1697, 0.2243, 0.1084], ["H", "2i", 0.2212, 0.2408, 0.6343], ["H", "2i", 0.2581, 0.8314, 0.4022], ["H", "2i", 0.2687, 0.3361, 0.3848], ["H", "2i", 0.2871, 0.6328, 0.2696], ["H", "2i", 0.2561, 0.5518, 0.0697], ["H", "2i", 0.3003, 0.0399, 0.4262], ["H", "2i", 0.4495, 0.3885, 0.1329], ["H", "2i", 0.4319, 0.8799, 0.9722], ["H", "2i", 0.425, 0.0525, 0.8605], ["H", "2i", 0.4685, 0.0769, 0.344], ["C", "2i", 0.0883, 0.9158, 0.0324], ["C", "2i", 0.1765, 0.417, 0.8079], ["C", "2i", 0.2081, 0.4841, 0.6593], ["C", "2i", 0.2171, 0.6524, 0.5924], ["C", "2i", 0.2292, 0.3706, 0.5832], ["C", "2i", 0.2463, 0.7041, 0.4529], ["C", "2i", 0.2552, 0.424, 0.4433], ["C", "2i", 0.2641, 0.5905, 0.3782], ["O", "2i", 0.0212, 0.8803, 0.7153], ["O", "2i", 0.0578, 0.5148, 0.8657], ["O", "2i", 0.0877, 0.7738, 0.0223], ["O", "2i", 0.2177, 0.935, 0.0887], ["O", "2i", 0.2674, 0.2555, 0.8752], ["O", "2i", 0.2936, 0.9233, 0.6023], ["O", "2i", 0.3173, 0.4224, 0.102], ["O", "2i", 0.3394, 0.0847, 0.3338], ["O", "2i", 0.3339, 0.6739, 0.8144], ["O", "2i", 0.5101, 0.0768, 0.111], ["S", "2i", 0.2175, 0.7924, 0.6879]], "relaxed_in": "r²SCAN+rVV10", "starting_structure": "a measured one from the Crystallography Open Database"}, "values": {"sites": {"Gd": {"Vzz_1e21_V_per_m2": 10.6, "asymmetry": 0.61, "isotope": "155Gd", "quadrupole_coupling_size_MHz": 324, "highest_NQR_line_MHz": 172}, "H1": {"Vzz_1e21_V_per_m2": 2.82, "asymmetry": 0.06, "isotope": "2H", "quadrupole_coupling_size_MHz": 0.195, "highest_NQR_line_MHz": 0.149}, "H2": {"Vzz_1e21_V_per_m2": 2.92, "asymmetry": 0.07, "isotope": "2H", "quadrupole_coupling_size_MHz": 0.202, "highest_NQR_line_MHz": 0.155}, "H3": {"Vzz_1e21_V_per_m2": 2.83, "asymmetry": 0.05, "isotope": "2H", "quadrupole_coupling_size_MHz": 0.196, "highest_NQR_line_MHz": 0.149}, "H4": {"Vzz_1e21_V_per_m2": 2.87, "asymmetry": 0.05, "isotope": "2H", "quadrupole_coupling_size_MHz": 0.198, "highest_NQR_line_MHz": 0.151}, "H5": {"Vzz_1e21_V_per_m2": 3.54, "asymmetry": 0.14, "isotope": "2H", "quadrupole_coupling_size_MHz": 0.245, "highest_NQR_line_MHz": 0.192}, "H6": {"Vzz_1e21_V_per_m2": 3.51, "asymmetry": 0.12, "isotope": "2H", "quadrupole_coupling_size_MHz": 0.243, "highest_NQR_line_MHz": 0.19}, "H7": {"Vzz_1e21_V_per_m2": 3.22, "asymmetry": 0.14, "isotope": "2H", "quadrupole_coupling_size_MHz": 0.223, "highest_NQR_line_MHz": 0.175}, "H8": {"Vzz_1e21_V_per_m2": 3.94, "asymmetry": 0.11, "isotope": "2H", "quadrupole_coupling_size_MHz": 0.272, "highest_NQR_line_MHz": 0.212}, "H9": {"Vzz_1e21_V_per_m2": 3.46, "asymmetry": 0.13, "isotope": "2H", "quadrupole_coupling_size_MHz": 0.239, "highest_NQR_line_MHz": 0.187}, "H10": {"Vzz_1e21_V_per_m2": 3.67, "asymmetry": 0.12, "isotope": "2H", "quadrupole_coupling_size_MHz": 0.254, "highest_NQR_line_MHz": 0.198}, "C1": {"Vzz_1e21_V_per_m2": 3.69, "asymmetry": 0.29}, "C2": {"Vzz_1e21_V_per_m2": 3.77, "asymmetry": 0.42}, "C3": {"Vzz_1e21_V_per_m2": 2.02, "asymmetry": 0.56}, "C4": {"Vzz_1e21_V_per_m2": -2.07, "asymmetry": 0.23}, "C5": {"Vzz_1e21_V_per_m2": 3.12, "asymmetry": 0.22}, "C6": {"Vzz_1e21_V_per_m2": 3.33, "asymmetry": 0.27}, "C7": {"Vzz_1e21_V_per_m2": 3.5, "asymmetry": 0.06}, "C8": {"Vzz_1e21_V_per_m2": 3.41, "asymmetry": 0.08}, "O1": {"Vzz_1e21_V_per_m2": 12.9, "asymmetry": 0.04, "Vzz_axis": "towards a neighbouring S", "isotope": "17O", "quadrupole_coupling_size_MHz": 7.98, "highest_NQR_line_MHz": 2.39}, "O2": {"Vzz_1e21_V_per_m2": -11.1, "asymmetry": 0.93, "Vzz_axis": "at 89° to its shortest bond (to C)", "isotope": "17O", "quadrupole_coupling_size_MHz": 6.86, "highest_NQR_line_MHz": 1.83}, "O3": {"Vzz_1e21_V_per_m2": -11.7, "asymmetry": 0.6, "Vzz_axis": "at 87° to its shortest bond (to C)", "isotope": "17O", "quadrupole_coupling_size_MHz": 7.26, "highest_NQR_line_MHz": 2.05}, "O4": {"Vzz_1e21_V_per_m2": -12.3, "asymmetry": 0.54, "Vzz_axis": "at 87° to its shortest bond (to C)", "isotope": "17O", "quadrupole_coupling_size_MHz": 7.62, "highest_NQR_line_MHz": 2.18}, "O5": {"Vzz_1e21_V_per_m2": -11.0, "asymmetry": 0.75, "Vzz_axis": "at 87° to its shortest bond (to C)", "isotope": "17O", "quadrupole_coupling_size_MHz": 6.8, "highest_NQR_line_MHz": 1.87}, "O6": {"Vzz_1e21_V_per_m2": 12.8, "asymmetry": 0.15, "Vzz_axis": "towards a neighbouring S", "isotope": "17O", "quadrupole_coupling_size_MHz": 7.94, "highest_NQR_line_MHz": 2.37}, "O7": {"Vzz_1e21_V_per_m2": -13.3, "asymmetry": 0.72, "Vzz_axis": "at 90° to the line to its nearest atom, an H", "isotope": "17O", "quadrupole_coupling_size_MHz": 8.24, "highest_NQR_line_MHz": 2.28}, "O8": {"Vzz_1e21_V_per_m2": -14.1, "asymmetry": 0.72, "Vzz_axis": "at 89° to the line to its nearest atom, an H", "isotope": "17O", "quadrupole_coupling_size_MHz": 8.71, "highest_NQR_line_MHz": 2.41}, "O9": {"Vzz_1e21_V_per_m2": 12.6, "asymmetry": 0.03, "Vzz_axis": "towards a neighbouring S", "isotope": "17O", "quadrupole_coupling_size_MHz": 7.79, "highest_NQR_line_MHz": 2.34}, "O10": {"Vzz_1e21_V_per_m2": -14.3, "asymmetry": 0.75, "Vzz_axis": "at 86° to the line to its nearest atom, an H", "isotope": "17O", "quadrupole_coupling_size_MHz": 8.88, "highest_NQR_line_MHz": 2.45}, "S": {"Vzz_1e21_V_per_m2": -1.56, "asymmetry": 0.52, "isotope": "33S", "quadrupole_coupling_size_MHz": 2.62, "highest_NQR_line_MHz": 1.37}}}, "ground_state": {"method": "r²SCAN+rVV10", "program": "dft", "energy_above_hull_meV_per_atom": 116, "magnetic_order": "ferromagnetic", "kind_of_order_is_decided_in_this_method": false}, "notes_on_the_results": {"notes": ["By Löwdin's projections, O10's p orbital along the axis of Vzz holds 1.93 electrons, and the two across it 1.56 each on average; O7's p orbital along the axis of Vzz holds 1.93 electrons, and the two across it 1.57 each on average; O8's p orbital along the axis of Vzz holds 1.92 electrons, and the two across it 1.56 each on average. These counts move charge from anions to cations, so they compare only between sites with like neighbours, and to about 0.03 electron. In our tests such counts followed large changes of a gradient, but not always those of about 10%.", "Where the asymmetry is near 1, Vzz's sign and axis say little.", "The remaining notes are on the crystal's structure and ground state.", "Its volume ends 5% smaller than in the measured structure from which it began. The calculation leaves out thermal and zero-point expansion.", "The magnetic order is undecided, since the lowest states are too close to rank with confidence."]}, "run_times": {"this_property": ["r²SCAN+rVV10 single point with electric field gradients (60 atoms, 72 k-points, spin-polarised): 3.2 min on 16 vCPUs (AMD EPYC).", "r²SCAN+rVV10 single point (60 atoms, 72 k-points, spin-polarised): 3.3 min on 16 vCPUs (AMD EPYC).", "Together these used 1.7 vCPU-hours."]}}